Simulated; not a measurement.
{"series": "A free film of anatase (I4₁/amd) TiO2 with (100) faces, 8 layers of cations thick, in a 2×1 cell, at its crystal's own lattice, with n × (NH3 taken up) on each face of the cell", "what_changes": "the number n", "about": "These values are gathered from the members' own records, and the series may have further members that aren't given here. A pair of members is compared in the methods that have both. The methods disagree on it if two put it in opposite orders, each by more than any stated margin, and it's otherwise too close to tell if one is within that margin. Signs are counted likewise. A percentage is null where the mean size is within the margin. Agreement between methods doesn't show that they're right.", "quantities": [{"quantity": "the mean surface energy of its two faces, against free NH3 at 0 K, in J/m²", "methods_and_checks": ["Single points, in VASP unless another code is named, on r²SCAN+rVV10 structures that the learned potential PET-MAD searched, at 0 K with static nuclei. One-shot HSE06 is HSE06's energy and levels on r²SCAN+rVV10's orbitals, without self-consistency. r²SCAN+rVV10's adsorption energies of water, with no vibrations, against 10 heats measured on oxides' powders: 39% off on average (our mark is 25%), and 10 are too large in size; the changes between them are 59% off (mark 50%), and 26 of 33 go the right way. This missed our marks. r²SCAN+rVV10's adsorption energies of water and ammonia, with no vibrations, against 6 from thermal desorption off single faces of TiO2 and MgO: 24% off on average (our mark is 25%), and 5 are too large in size; the changes between them are 40% off (mark 50%), and 6 of 6 go the right way. This met our marks. r²SCAN+rVV10's surface energies with water, against 7 measured on powders: 62% off on average (our mark is 25%), and 0 are too large in size; the changes between them are 92% off (mark 50%), and 13 of 17 go the right way. This missed our marks. A search with twice the effort, from another seed, found a lower form, by over 0.02 J/m², in 3 of 34 films with an ending or moved ions that keep their phase. The largest gain was 0.09 J/m², or 8% of their mean surface energy. The records give the forms so found, but a film with no such start may have missed as much."], "members": [{"member": "n = 2", "r²SCAN+rVV10": 0.546, "r²SCAN": 0.416, "PBEsol": 0.342, "LDA": 0.437, "one-shot HSE06": 0.365}, {"member": "n = 4", "r²SCAN+rVV10": 0.183, "r²SCAN": 0.131, "PBEsol": 0.064, "LDA": -0.016, "one-shot HSE06": 0.146}], "agreement": {"margin": 0.02, "all methods": {"on_each_member's_sign": {"agree": 1, "disagree": 0, "too_close_to_tell": 1}, "on_each_pair's_order": {"agree": 1, "disagree": 0}}, "r²SCAN against r²SCAN+rVV10": {"on_each_member's_sign": {"agree": 2, "disagree": 0}, "on_each_pair's_order": {"agree": 1, "disagree": 0}, "mean_difference": -0.091, "mean_absolute_difference_as_percent_of_the_mean_size": 25.0, "mean_absolute_difference_in_changes_between_members_as_percent_of_their_mean_size": 21.5}, "PBEsol against r²SCAN+rVV10": {"on_each_member's_sign": {"agree": 2, "disagree": 0}, "on_each_pair's_order": {"agree": 1, "disagree": 0}, "mean_difference": -0.162, "mean_absolute_difference_as_percent_of_the_mean_size": 44.3, "mean_absolute_difference_in_changes_between_members_as_percent_of_their_mean_size": 23.4}, "LDA against r²SCAN+rVV10": {"on_each_member's_sign": {"agree": 1, "disagree": 0, "too_close_to_tell": 1}, "on_each_pair's_order": {"agree": 1, "disagree": 0}, "mean_difference": -0.154, "mean_absolute_difference_as_percent_of_the_mean_size": 42.2, "mean_absolute_difference_in_changes_between_members_as_percent_of_their_mean_size": 24.8}, "one-shot HSE06 against r²SCAN+rVV10": {"on_each_member's_sign": {"agree": 2, "disagree": 0}, "on_each_pair's_order": {"agree": 1, "disagree": 0}, "mean_difference": -0.109, "mean_absolute_difference_as_percent_of_the_mean_size": 29.9, "mean_absolute_difference_in_changes_between_members_as_percent_of_their_mean_size": 39.7}}}, {"quantity": "the film's energy over the compound's usual crystal, against free NH3 at 0 K, in meV per cation", "methods_and_checks": ["Single points, in VASP unless another code is named, on r²SCAN+rVV10 structures that the learned potential PET-MAD searched, at 0 K with static nuclei. One-shot HSE06 is HSE06's energy and levels on r²SCAN+rVV10's orbitals, without self-consistency. r²SCAN+rVV10's adsorption energies of water, with no vibrations, against 10 heats measured on oxides' powders: 39% off on average (our mark is 25%), and 10 are too large in size; the changes between them are 59% off (mark 50%), and 26 of 33 go the right way. This missed our marks. r²SCAN+rVV10's adsorption energies of water and ammonia, with no vibrations, against 6 from thermal desorption off single faces of TiO2 and MgO: 24% off on average (our mark is 25%), and 5 are too large in size; the changes between them are 40% off (mark 50%), and 6 of 6 go the right way. This met our marks. r²SCAN+rVV10's surface energies with water, against 7 measured on powders: 62% off on average (our mark is 25%), and 0 are too large in size; the changes between them are 92% off (mark 50%), and 13 of 17 go the right way. This missed our marks. A search with twice the effort, from another seed, found a lower form, by over 0.02 J/m², in 3 of 34 films with an ending or moved ions that keep their phase. The largest gain was 0.09 J/m², or 8% of their mean surface energy. The records give the forms so found, but a film with no such start may have missed as much."], "members": [{"member": "n = 2", "r²SCAN+rVV10": 148.9, "r²SCAN": 74.2, "PBEsol": 32.5, "LDA": 86.7, "one-shot HSE06": 11.8}, {"member": "n = 4", "r²SCAN+rVV10": 47.1, "r²SCAN": -5.7, "PBEsol": -45.5, "LDA": -40.5, "one-shot HSE06": -49.6}], "agreement": {"margin": 3.0, "all methods": {"on_each_member's_sign": {"agree": 1, "disagree": 1}, "on_each_pair's_order": {"agree": 1, "disagree": 0}}, "r²SCAN against r²SCAN+rVV10": {"on_each_member's_sign": {"agree": 1, "disagree": 1}, "on_each_pair's_order": {"agree": 1, "disagree": 0}, "mean_difference": -63.8, "mean_absolute_difference_as_percent_of_the_mean_size": 65.1, "mean_absolute_difference_in_changes_between_members_as_percent_of_their_mean_size": 21.5}, "PBEsol against r²SCAN+rVV10": {"on_each_member's_sign": {"agree": 1, "disagree": 1}, "on_each_pair's_order": {"agree": 1, "disagree": 0}, "mean_difference": -104.0, "mean_absolute_difference_as_percent_of_the_mean_size": 106.6, "mean_absolute_difference_in_changes_between_members_as_percent_of_their_mean_size": 23.4}, "LDA against r²SCAN+rVV10": {"on_each_member's_sign": {"agree": 1, "disagree": 1}, "on_each_pair's_order": {"agree": 1, "disagree": 0}, "mean_difference": -74.9, "mean_absolute_difference_as_percent_of_the_mean_size": 76.4, "mean_absolute_difference_in_changes_between_members_as_percent_of_their_mean_size": 25.0}, "one-shot HSE06 against r²SCAN+rVV10": {"on_each_member's_sign": {"agree": 1, "disagree": 1}, "on_each_pair's_order": {"agree": 1, "disagree": 0}, "mean_difference": -117.0, "mean_absolute_difference_as_percent_of_the_mean_size": 119.3, "mean_absolute_difference_in_changes_between_members_as_percent_of_their_mean_size": 39.7}}}, {"quantity": "the film's gap, in eV", "methods_and_checks": ["Single points, in VASP unless another code is named, on r²SCAN+rVV10 structures that the learned potential PET-MAD searched, at 0 K with static nuclei. One-shot HSE06 is HSE06's energy and levels on r²SCAN+rVV10's orbitals, without self-consistency. The crystals' ionisation energies in HSE06, one-shot or self-consistent, against 9 from photoemission on oxides and GaN: 7% off on average (our mark is 10%), and 3 are too large in size; the changes between them are 71% off (mark 50%), and 24 of 27 go the right way. This missed our marks. A search with twice the effort, from another seed, found a lower form, by over 0.02 J/m², in 3 of 34 films with an ending or moved ions that keep their phase. The largest gain was 0.09 J/m², or 8% of their mean surface energy. The records give the forms so found, but a film with no such start may have missed as much. With hydrogen on the faces, the levels depend on which of several nearly tied arrangements is lowest. In 33 of our first 94 watered films with several forms, those within 0.1 eV of each other differed by over 0.5 eV in the vacuum's step, and by up to 1.9 eV, or 30% of an ionisation energy. One-shot gaps are wider than self-consistent ones by 10% in TiO2, 32% in CeO2, and within 5% of them in our other compounds that had both."], "members": [{"member": "n = 2", "r²SCAN+rVV10": 2.64, "one-shot HSE06": 4.16}, {"member": "n = 4", "r²SCAN+rVV10": 2.72, "one-shot HSE06": 4.22}], "agreement": {"margin": 0.05, "one-shot HSE06 against r²SCAN+rVV10": {"on_each_member's_sign": {"agree": 2, "disagree": 0}, "on_each_pair's_order": {"agree": 1, "disagree": 0}, "mean_difference": 1.51, "mean_absolute_difference_as_percent_of_the_mean_size": 56.3, "mean_absolute_difference_in_changes_between_members_as_percent_of_their_mean_size": 25.0}}}, {"quantity": "the crystal's ionisation energy through the film's faces, as their mean, in eV", "methods_and_checks": ["Single points, in VASP unless another code is named, on r²SCAN+rVV10 structures that the learned potential PET-MAD searched, at 0 K with static nuclei. One-shot HSE06 is HSE06's energy and levels on r²SCAN+rVV10's orbitals, without self-consistency. The crystals' ionisation energies in HSE06, one-shot or self-consistent, against 9 from photoemission on oxides and GaN: 7% off on average (our mark is 10%), and 3 are too large in size; the changes between them are 71% off (mark 50%), and 24 of 27 go the right way. This missed our marks. A search with twice the effort, from another seed, found a lower form, by over 0.02 J/m², in 3 of 34 films with an ending or moved ions that keep their phase. The largest gain was 0.09 J/m², or 8% of their mean surface energy. The records give the forms so found, but a film with no such start may have missed as much. With hydrogen on the faces, the levels depend on which of several nearly tied arrangements is lowest. In 33 of our first 94 watered films with several forms, those within 0.1 eV of each other differed by over 0.5 eV in the vacuum's step, and by up to 1.9 eV, or 30% of an ionisation energy. One-shot gaps are wider than self-consistent ones by 10% in TiO2, 32% in CeO2, and within 5% of them in our other compounds that had both."], "members": [{"member": "n = 2", "r²SCAN+rVV10": 4.92, "one-shot HSE06": 5.61}, {"member": "n = 4", "r²SCAN+rVV10": 4.87, "one-shot HSE06": 5.57}], "agreement": {"margin": 0.05, "one-shot HSE06 against r²SCAN+rVV10": {"on_each_member's_sign": {"agree": 2, "disagree": 0}, "on_each_pair's_order": {"agree": 0, "disagree": 0, "too_close_to_tell": 1}, "mean_difference": 0.695, "mean_absolute_difference_as_percent_of_the_mean_size": 14.2, "mean_absolute_difference_in_changes_between_members_as_percent_of_their_mean_size": null}}}, {"quantity": "the energy of the change from the bare film, against free NH3 at 0 K, in eV for each (NH3 taken up)", "methods_and_checks": ["Single points, in VASP unless another code is named, on r²SCAN+rVV10 structures that the learned potential PET-MAD searched, at 0 K with static nuclei. One-shot HSE06 is HSE06's energy and levels on r²SCAN+rVV10's orbitals, without self-consistency. r²SCAN+rVV10's adsorption energies of water, with no vibrations, against 10 heats measured on oxides' powders: 39% off on average (our mark is 25%), and 10 are too large in size; the changes between them are 59% off (mark 50%), and 26 of 33 go the right way. This missed our marks. r²SCAN+rVV10's adsorption energies of water and ammonia, with no vibrations, against 6 from thermal desorption off single faces of TiO2 and MgO: 24% off on average (our mark is 25%), and 5 are too large in size; the changes between them are 40% off (mark 50%), and 6 of 6 go the right way. This met our marks. r²SCAN+rVV10's surface energies with water, against 7 measured on powders: 62% off on average (our mark is 25%), and 0 are too large in size; the changes between them are 92% off (mark 50%), and 13 of 17 go the right way. This missed our marks. A search with twice the effort, from another seed, found a lower form, by over 0.02 J/m², in 3 of 34 films with an ending or moved ions that keep their phase. The largest gain was 0.09 J/m², or 8% of their mean surface energy. The records give the forms so found, but a film with no such start may have missed as much."], "members": [{"member": "n = 2", "r²SCAN+rVV10": -0.95, "r²SCAN": -0.825, "PBEsol": -0.788, "LDA": -1.055, "one-shot HSE06": -0.726}, {"member": "n = 4", "r²SCAN+rVV10": -0.882, "r²SCAN": -0.732, "PBEsol": -0.706, "LDA": -1.036, "one-shot HSE06": -0.609}], "agreement": {"margin": 0.03, "all methods": {"on_each_member's_sign": {"agree": 2, "disagree": 0}, "on_each_pair's_order": {"agree": 0, "disagree": 0, "too_close_to_tell": 1}}, "r²SCAN against r²SCAN+rVV10": {"on_each_member's_sign": {"agree": 2, "disagree": 0}, "on_each_pair's_order": {"agree": 1, "disagree": 0}, "mean_difference": 0.138, "mean_absolute_difference_as_percent_of_the_mean_size": 15.0, "mean_absolute_difference_in_changes_between_members_as_percent_of_their_mean_size": 36.8}, "PBEsol against r²SCAN+rVV10": {"on_each_member's_sign": {"agree": 2, "disagree": 0}, "on_each_pair's_order": {"agree": 1, "disagree": 0}, "mean_difference": 0.169, "mean_absolute_difference_as_percent_of_the_mean_size": 18.4, "mean_absolute_difference_in_changes_between_members_as_percent_of_their_mean_size": 20.6}, "LDA against r²SCAN+rVV10": {"on_each_member's_sign": {"agree": 2, "disagree": 0}, "on_each_pair's_order": {"agree": 0, "disagree": 0, "too_close_to_tell": 1}, "mean_difference": -0.13, "mean_absolute_difference_as_percent_of_the_mean_size": 14.1, "mean_absolute_difference_in_changes_between_members_as_percent_of_their_mean_size": 72.1}, "one-shot HSE06 against r²SCAN+rVV10": {"on_each_member's_sign": {"agree": 2, "disagree": 0}, "on_each_pair's_order": {"agree": 1, "disagree": 0}, "mean_difference": 0.248, "mean_absolute_difference_as_percent_of_the_mean_size": 27.1, "mean_absolute_difference_in_changes_between_members_as_percent_of_their_mean_size": 72.1}}}, {"quantity": "the mean surface stress, in N/m", "methods_and_checks": ["Single points, in VASP unless another code is named, on r²SCAN+rVV10 structures that the learned potential PET-MAD searched, at 0 K with static nuclei. One-shot HSE06 is HSE06's energy and levels on r²SCAN+rVV10's orbitals, without self-consistency. It hasn't been checked against measurements. A search with twice the effort, from another seed, found a lower form, by over 0.02 J/m², in 3 of 34 films with an ending or moved ions that keep their phase. The largest gain was 0.09 J/m², or 8% of their mean surface energy. The records give the forms so found, but a film with no such start may have missed as much."], "members": [{"member": "n = 2", "r²SCAN+rVV10": 1.45}, {"member": "n = 4", "r²SCAN+rVV10": 1.05}]}]}